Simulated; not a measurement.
{"formula": "TbAgTe2", "space_group": "P-42_1m", "property": "second-order optical susceptibility", "method": {"name": "r²SCAN perturbation theory to third order, for the electrons at low frequency with the ions held, on the structure from r²SCAN+rVV10", "program": "Our DFT code, with our own scripts for the figures over directions", "known_error": "In our tests on CdTe, ZnGeP₂, GaAs and ZnO, whose gaps in r²SCAN are under 1.5 eV, the largest entries were 1.2, 1.2, 1.35 and 3.2 times those measured with infrared light (ZnO's by Zu et al., arXiv:2304.14532), and a smaller entry was far rougher."}, "notes": ["The response has local fields but no excitons, and keeps r²SCAN's own gap, which is about 1.1 eV on its k-mesh, though a mesh can miss the band edges.", "d is half of χ⁽²⁾, in Voigt's notation with x, y and z along a, b and c. Symmetry, and Kleinman's at low frequency, gives the entries that aren't listed, and all change sign in the inverted crystal.", "A powder's d is Kurtz and Perry's root mean square over orientations, which ignores phase matching. The largest d is a size, without its sign.", "The tests that give the known error had no compound of Tb.", "The values leave out spin–orbit coupling.", "The remaining notes are on the crystal's structure and ground state.", "Tb is calculated as trivalent, with its 4f electrons held in the core, so their moment and levels are left out. Its PAW file is pslibrary's, regenerated with an added f projector that was set by agreement with VASP.", "r²SCAN+rVV10 puts Cu's and Ag's filled d levels too high, so such a compound's gap is typically 0.6 to 1.1 eV too narrow, and can close.", "The ground state's values with spin–orbit coupling are our DFT code's without it, plus the changes that VASP finds in r²SCAN, since our DFT code can't add it with our PAW files that hold 4f electrons in the core."], "values": {"powder_d_pm_per_V": 2.43, "largest_d_with_pump_and_harmonic_polarised_alike_pm_per_V": 3.31, "light_polarised_for_that_d": "at θ = 55° from z and φ = 45° from x", "d_pm_per_V": {"d14": -2.87}, "refractive_indices_for_light_polarised": {"across c": 3.199, "along c": 3.065}, "miller_ratio_pm_per_V": 0.003}, "structure": {"cell": {"a": 7.106, "c": 4.643}, "sites": [["Ag", "2a", 0, 0, 0], ["Tb", "2c", 0, 0.5, 0.1949], ["Te", "4e", 0.2031, 0.7031, 0.7099]], "relaxed_in": "r²SCAN+rVV10", "starting_structure": "a calculated one from the Materials Project"}, "ground_state": {"method": "r²SCAN+rVV10", "program": "our DFT code", "energy_above_hull_meV_per_atom": 0, "magnetic_order_without_4f_moments": "none"}, "repeats": [{"of": "the static χ⁽²⁾", "report": ["Static χ⁽²⁾: not repeated. The LDA potentials that ABINIT has here lack some of the crystal's elements."]}], "notes_on_the_results": {"notes": ["Miller's ratio is the powder's d over the cube of the mean linear susceptibility. The run bounds its own numerical error at 0.11 pm/V in an entry of d."]}, "run_times": {"this_property": ["Our DFT code, r²SCAN DFPT Raman tensors and χ⁽²⁾ with their ground state (8 atoms, 80 k-points, 640-point k-mesh for the field's response in a reduced basis): 20 min on 16 vCPUs (Intel Xeon)."]}}